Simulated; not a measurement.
{"formula": "VWO4", "space_group": "P-1", "property": "phonon spectrum", "method": {"name": "harmonic phonons by finite displacements in r²SCAN+U", "program": "The DFT code for the forces and phonopy 4.13 for the interpolation, with our own scripts for the force constants and sums", "known_error": "In our tests of r²SCAN on magnetic insulators, mostly with a U, the highest optical frequency at Γ, without any longitudinal shift, was typically 1% from the measured one and at worst 35% (17 crystals), and the entropy, which lacks the spins' part, up to 22% too low (4)."}, "notes": ["The force constants are from frozen waves at 8 distinct wavevectors, on a superlattice that is at least 9 Å across.", "The LO–TO splitting is from Born charges and ε∞ found by perturbation theory with PBEsol+U, on the crystal as relaxed in PBEsol+U, with a U of 2.4 eV on V and 6.2 eV on W, so the longitudinal modes and the highest frequency are less sure than the rest.", "The optical frequencies at Γ are without the shift of the longitudinal modes.", "On a superlattice under 10 Å across the displacements may be off by 5% or more, since it has few of the long waves on which they rest.", "The sums over the modes are given whether or not the crystal survives to each temperature, and leave out anharmonicity, thermal expansion and the spins' part.", "An instability between the calculated wavevectors could be missed, as could a weak one to a uniform strain.", "The Debye temperature is that of a Debye spectrum with the same mean frequency, and can lie far from the usual one, which rests on the sound waves.", "The dispersion's lines are in the reciprocal axes of the conventional cell, and run from Γ up to the wave that doubles the primitive cell. A point with * is interpolated, which is least sure for the lowest branches, and can make a real mode imaginary. At ζ = 0 the longitudinal modes have their shift for that direction. On a superlattice under 10 Å across, a low mode with * can be off by half or more, as one was in our test of HfVGe.", "Wavevectors q are in the reciprocal axes of the conventional cell.", "The values leave out spin–orbit coupling.", "The remaining notes are on the crystal's structure and ground state.", "The gap in r²SCAN+U may be too narrow, but a U on Mo or W can also open a gap in a crystal that is really a metal.", "The magnetic orders were compared without spin–orbit coupling, which is strong on W, and can change which is lowest.", "r²SCAN+U can choose the wrong magnetic order, or give one to a crystal that really has none."], "caution": "The crystal's structure or ground state is in some doubt; see the notes after the results.", "values": {"has_imaginary_modes": false, "highest_frequency_cm-1": 822, "optical_frequencies_at_gamma_cm-1": [128, 152, 175, 208, 215, 226, 254, 260, 266, 287, 297, 314, 315, 343, 350, 358, 365, 376, 419, 440, 459, 462, 475, 499, 500, 557, 576, 578, 602, 629, 644, 763, 808], "highest_longitudinal_frequency_at_gamma_cm-1": 813, "frequencies_at_zone_boundary_cm-1": {"q = (0, 0, 1/2)": [77, 91, 109, 125, 147, 187, 230, 242, 251, 255, 261, 266, 292, 311, 331, 338, 338, 343, 361, 383, 392, 419, 436, 451, 457, 475, 504, 528, 582, 590, 593, 623, 654, 680, 798, 800], "q = (1/2, 0, 1/2)": [81, 91, 112, 133, 161, 188, 201, 238, 239, 250, 262, 268, 286, 297, 321, 333, 334, 366, 369, 372, 406, 425, 432, 437, 475, 482, 511, 518, 556, 591, 603, 612, 623, 741, 745, 822], "q = (0, 1/2, 0)": [86, 102, 120, 122, 141, 158, 208, 212, 242, 252, 255, 271, 276, 287, 318, 321, 330, 331, 374, 399, 409, 412, 433, 460, 491, 492, 502, 532, 545, 573, 601, 603, 691, 692, 779, 787], "q = (0, 1/2, 1/2)": [95, 115, 147, 150, 175, 175, 229, 231, 235, 238, 255, 272, 283, 296, 316, 329, 349, 361, 390, 392, 394, 401, 440, 451, 492, 495, 501, 509, 542, 582, 588, 623, 687, 702, 781, 786], "q = (1/2, 1/2, 0)": [95, 116, 126, 127, 176, 184, 191, 192, 253, 255, 264, 283, 291, 292, 308, 315, 323, 327, 332, 359, 413, 417, 454, 464, 465, 490, 504, 509, 535, 551, 586, 622, 699, 700, 773, 806], "q = (1/2, 0, 0)": [100, 115, 118, 162, 163, 196, 213, 224, 226, 237, 246, 269, 270, 286, 301, 324, 331, 344, 351, 377, 394, 421, 448, 467, 476, 491, 507, 507, 516, 576, 595, 630, 654, 740, 779, 806], "q = (1/2, 1/2, 1/2)": [102, 114, 115, 125, 144, 158, 202, 203, 251, 256, 275, 279, 300, 310, 318, 328, 346, 349, 372, 381, 389, 397, 449, 464, 477, 485, 506, 516, 526, 568, 585, 607, 685, 702, 767, 806]}, "dispersion_cm-1": {"(ζ, 0, 0)": {"ζ = 0": [0, 0, 0, 128, 152, 175, 214, 215, 228, 254, 266, 285, 287, 297, 315, 316, 350, 357, 358, 368, 376, 419, 440, 459, 475, 487, 499, 516, 560, 578, 602, 626, 644, 742, 777, 808], "ζ = 1/4*": [66, 70, 104, 132, 157, 190, 210, 219, 230, 241, 262, 271, 286, 295, 313, 317, 337, 350, 354, 368, 386, 430, 440, 461, 478, 483, 503, 515, 534, 579, 598, 628, 649, 741, 780, 806], "ζ = 1/2": [100, 115, 118, 162, 163, 196, 213, 224, 226, 237, 246, 269, 270, 286, 301, 324, 331, 344, 351, 377, 394, 421, 448, 467, 476, 491, 507, 507, 516, 576, 595, 630, 654, 740, 779, 806]}, "(0, ζ, 0)": {"ζ = 0": [0, 0, 0, 128, 152, 175, 215, 223, 228, 254, 260, 266, 287, 297, 315, 322, 344, 350, 365, 376, 419, 424, 440, 460, 475, 489, 499, 515, 557, 578, 602, 628, 644, 705, 766, 808], "ζ = 1/4*": [51, 64, 103, 136, 145, 160, 203, 208, 234, 248, 258, 284, 289, 293, 315, 321, 331, 342, 375, 381, 409, 427, 436, 461, 483, 489, 506, 525, 538, 578, 605, 613, 667, 702, 770, 801], "ζ = 1/2": [86, 102, 120, 122, 141, 158, 208, 212, 242, 252, 255, 271, 276, 287, 318, 321, 330, 331, 374, 399, 409, 412, 433, 460, 491, 492, 502, 532, 545, 573, 601, 603, 691, 692, 779, 787]}, "(0, 0, ζ)": {"ζ = 0": [0, 0, 0, 128, 152, 175, 208, 215, 227, 254, 262, 277, 287, 297, 315, 330, 350, 354, 365, 376, 392, 419, 440, 459, 471, 475, 499, 534, 575, 578, 602, 628, 644, 672, 805, 808], "ζ = 1/4*": [48, 55, 96, 125, 148, 170, 219, 229, 250, 251, 267, 274, 282, 309, 319, 328, 347, 355, 358, 375, 395, 421, 435, 456, 466, 475, 501, 531, 580, 583, 597, 623, 651, 676, 801, 805], "ζ = 1/2": [77, 91, 109, 125, 147, 187, 230, 242, 251, 255, 261, 266, 292, 311, 331, 338, 338, 343, 361, 383, 392, 419, 436, 451, 457, 475, 504, 528, 582, 590, 593, 623, 654, 680, 798, 800]}}, "density_of_states": {"bin_width_cm-1": 50, "percent_of_modes": [0, 4, 7, 6, 9, 12, 12, 7, 7, 9, 7, 6, 4, 3, 2, 3, 2]}, "mean_frequency_cm-1": 385, "mean_frequency_by_element_cm-1": {"V": 287, "W": 183, "O": 460}, "debye_temperature_of_the_mean_frequency_K": 738, "widest_gap_cm-1": 0, "zero_point_energy_meV_per_atom": 71.6, "vibrational_free_energy_meV_per_atom": {"50 K": 71, "100 K": 70, "200 K": 63, "298 K": 49, "600 K": -28, "1000 K": -187}, "vibrational_entropy_J_per_K_mol_atoms": {"50 K": 0.8, "100 K": 3.4, "200 K": 10.4, "298 K": 16.9, "600 K": 31.7, "1000 K": 43.7}, "isochoric_heat_capacity_J_per_K_mol_atoms": {"50 K": 1.9, "100 K": 6.3, "200 K": 14.2, "298 K": 18.5, "600 K": 22.9, "1000 K": 24.2}, "isochoric_specific_heat_at_298_K_J_per_g_K": 0.371, "mean_on_site_force_constant_N_per_m": {"V": 279, "W": 534, "O": 227}, "rms_displacement_along_one_axis_at_298_K_Å": {"V": 0.059, "W": 0.053, "O": 0.072}, "rms_displacement_along_one_axis_at_0_K_Å": {"V": 0.037, "W": 0.026, "O": 0.053}, "rms_displacement_by_axis_at_298_K_Å": {"V": {"a": 0.06, "b": 0.057, "c": 0.06}, "W": {"a": 0.055, "b": 0.052, "c": 0.053}, "O": {"a": 0.073, "b": 0.07, "c": 0.072}}}, "structure": {"cell": {"a": 4.61, "b": 5.147, "c": 5.496, "alpha": 88.43, "beta": 90.14, "gamma": 89.74}, "sites": [["V", "2i", -0.0075, 0.2546, 0.1525], ["W", "2i", 0.4984, 0.7566, 0.3334], ["O", "2i", 0.2255, 0.5899, 0.1257], ["O", "2i", 0.2298, 0.0967, 0.8717], ["O", "2i", 0.2743, 0.0787, 0.3769], ["O", "2i", 0.2853, 0.5924, 0.621]], "relaxed_in": "r²SCAN+U (U = 1 eV on V and 3 eV on W)", "starting_structure": "a calculated one from the Open Quantum Materials Database"}, "ground_state": {"method": "r²SCAN+U", "program": "dft", "energy_above_hull_meV_per_atom": 35, "magnetic_order": "antiferromagnetic"}, "notes_on_the_results": {"notes": ["The zone's boundary is listed only where a wave doubles the cell. The softest mode there has 83% of its kinetic energy on W and 11% on O, and moves the atoms mostly along b. W moves furthest.", "The spectrum has no gap wider than 6 cm⁻¹.", "The forces are those of its calculated antiferromagnetic order at 0 K.", "The remaining notes are on the crystal's structure and ground state.", "The crystal lies 35 meV per atom above another structure of this formula, one built by analogy with a form of CrWO₄, in space group Cmmm.", "A U works against bonds between atoms of Mo or W, and favours moments in their place. In this crystal, atoms of Mo or W have moments, and their polyhedra share edges or faces. Not all such neighbours really bond. But if these do, their moments, their couplings and the gap may be false, and a form with shorter bonds may be more stable. An oxide may also seem much more stable than it is: of 36 with such moments, the U lowered the energy above the hull in 28, and by over 100 meV per atom in 11."]}, "run_times": {"this_property": ["r²SCAN+U single point, 163 runs (spin-polarised): from 28 s (24 atoms, 96 k-points) to 2.3 min (48 atoms, 48 k-points) on 16 vCPUs, summing to 3.6 h.", "PBEsol+U single point, 4 runs (24 atoms, spin-polarised): from 14 s (24 k-points, light settings) to 66 s (40 k-points) on 4 vCPUs (Intel Xeon), summing to 2.0 min.", "PBEsol+U single point (24 atoms, 160 k-points, spin-polarised): 18 s on 16 vCPUs (AMD EPYC).", "PBEsol+U search for the lowest filling of the orbitals, 2 runs (24 atoms, 12 k-points, spin-polarised, light settings): 10 to 98 s each on 4 vCPUs.", "PBEsol+U relaxation (24 atoms, 40 k-points, spin-polarised, 8 steps): 24 s on 16 vCPUs (AMD EPYC).", "PBEsol+U single point with band energies, 2 runs (24 atoms, 160 k-points, spin-polarised): 21 s (bands at 23 k-points) and 23 s (bands at 101 k-points) on 16 vCPUs (AMD EPYC).", "PBEsol+U DFPT permittivity and Born charges with their ground state (24 atoms, 96 k-points, further k-points of its own for the field's response, spin-polarised): 93 s on 16 vCPUs (AMD EPYC).", "phonopy, phonon spectrum and thermal properties from given force constants (12 atoms): 7 s on 4 vCPUs (AMD EPYC).", "phonopy, phonon density of states from given force constants (12 atoms): 4 s on 4 vCPUs (AMD EPYC).", "phonopy, phonon dispersion from given force constants (12 atoms): 2 s on 4 vCPUs (AMD EPYC).", "Together these used 59 vCPU-hours."]}}